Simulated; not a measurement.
{"formula": "CuPuBr5", "space_group": "C2/c", "property": "relaxed structure and formation energy", "method": {"name": "r²SCAN+rVV10", "program": "dft", "known_error": "On compounds of Pa to Cm in our tests, with or without rVV10, it missed over 50 measured formation enthalpies by 0.07 to 0.08 eV per atom and 147 volumes by 2.2% on average."}, "notes": ["A learned potential took the relaxation's first steps, and DFT finished it. No distortion of lower symmetry was looked for, except any that an order of spins or orbitals brings, so the crystal may be unstable against one.", "The values with spin–orbit coupling rest on a further run, with no atom moved and the spins started along c. All the others leave it out. With Pa to Cm we haven't tested the coupling's effect on the formation energy against measurement, and it can differ much between functionals and between programs.", "The hull is built from a list of measured and predicted phases of these elements, in the same method. Most of those were relaxed by a learned potential and then loosely by DFT, which in a few left the potential's cell as it was.", "In our tests the cohesive energies of 22 transition metals missed by 0.4 eV per atom on average, and a compound carries its elements' errors in proportion.", "In our tests the cohesive energies of Th to Cm missed by up to 1 eV per atom.", "The density takes Pu's mass number as 244.", "A label such as Br1 counts that element's sites, in the structure's order.", "The formation energy is relative to fcc Cu, distorted δ-Pu (not its usual form, antiferromagnetic in r²SCAN+rVV10, unlike the real metal) and solid Br₂.", "Our list of phases has no other structure of this formula, so none was compared.", "r²SCAN binds monovalent Cu in halides too weakly against divalent Cu and the metal, by 0.3 to 0.5 eV for each Cu atom in our tests against measurement. So it makes the real CuCl, CuBr and CuI unstable, and halides with less Cu too stable.", "A partly filled 5f shell has several states in r²SCAN, and a calculation can end in one that is up to 0.1 eV per atom above the lowest, with another gap and another ranking of the magnetic orders.", "The moments on plutonium are the spins alone, without the orbital moment, which opposes the spin and is usually as large or larger. The real moments on plutonium, and their order, may be quite different, or they may vanish. With five 5f electrons plutonium's real moment is about 1 μB at most, and with six it is zero, so a larger spin here doesn't mean a larger real moment.", "Plutonium has no stable isotope, so this crystal is radioactive.", "Its two gaps alone don't show whether spin–orbit coupling has inverted the bands.", "r²SCAN+rVV10 can choose the wrong magnetic order, or give one to a crystal that really has none."], "values": {"formation_energy_eV_per_atom": -1.198, "energy_above_hull_meV_per_atom": 89, "cohesive_energy_eV_per_atom": 3.38, "band_gap_eV": 0.07, "gap_is_direct": false, "least_direct_gap_eV": 0.12, "density_g_per_cm3": 5.08, "volume_Å3_per_atom": 33.04, "magnetic_order": "ferromagnetic", "kind_of_order_is_decided_in_this_method": true, "net_moment_μB_per_formula_unit": 4.0, "formation_energy_with_spin_orbit_eV_per_atom": -1.201, "band_gap_with_spin_orbit_eV": 0.12, "dimensions_of_bonding": 3, "is_polar": false, "nearest_neighbours_Å": {"Cu–Br": 2.39, "Pu–Br": 2.75}, "neighbours": {"Cu": "4 Br (2 at 2.39 and 2 at 2.43 Å) [CuBr₄ tetrahedron, angles 99 to 128°]", "Pu": "6 Br (2 at 2.75, 2 at 2.77 and 2 at 2.83 Å) [PuBr₆ octahedron]", "Br1": "2 Pu at 2.83 Å (151° apart)", "Br2": "1 Cu at 2.43 Å and 1 Pu at 2.75 Å", "Br3": "1 Cu at 2.39 Å and 1 Pu at 2.77 Å"}, "lowest_mixture_of_other_formulas": [{"formula": "PuBr3", "space_group": "C2/m", "share_of_atoms": 0.571, "formation_energy_eV_per_atom": -1.936, "structure_is_from": "the Materials Project"}, {"formula": "CuBr2", "space_group": "C2/m", "share_of_atoms": 0.429, "formation_energy_eV_per_atom": -0.422, "structure_is_from": "the Materials Project"}], "energy_above_that_mixture_meV_per_atom": 89}, "structure": {"cell": {"a": 10.707, "b": 9.354, "c": 10.42, "beta": 117.56}, "sites": [["Cu", "4e", 0, 0.145, 0.25], ["Pu", "4c", 0.25, 0.25, 0], ["Br", "4e", 0, 0.6736, 0.25], ["Br", "8f", 0.1135, 0.3144, 0.1609], ["Br", "8f", 0.1643, 0.0327, 0.4694]], "relaxed_in": "r²SCAN+rVV10", "before_relaxation": {"source": "a calculated one from the Alexandria database", "space_group": "C2/c", "cell": {"a": 10.81, "b": 10.215, "c": 10.534, "beta": 118.49}, "sites": [["Cu", "4e", 0, 0.1341, 0.25], ["Pu", "4c", 0.25, 0.25, 0], ["Br", "4e", 0, 0.669, 0.25], ["Br", "8f", 0.1188, 0.2904, 0.1681], ["Br", "8f", 0.1658, 0.0104, 0.4577]]}}, "notes_on_the_results": {"notes": ["Through its 4 Br, Cu shares corners with 4 Pu. Through its 6 Br, Pu shares corners with 4 Cu and 2 Pu (Pu–Br–Pu 151°).", "The band gap is indirect, from a point near k = (0.6, 0, 0.07) to the zone-boundary point k = (1, 0, 0). At their nearest, the two edges' k-points lie 0.25 Å⁻¹ apart. Both edges of the gap belong to the majority spin. The least direct gap within one spin lies at a point near k = (0.8, 0, −0.1). r²SCAN puts the filled 5f levels of plutonium too high and the empty ones too low, so the real gap may be much wider than r²SCAN's, as it was by 1.5 to 2 eV in our tests of three dioxides. Here k is in the reciprocal axes of the conventional cell."]}, "run_times": {"relaxation_and_ground_state": ["The learned potential PET-OMat, first guess at the structure, which DFT may not use (14 atoms): 7 s on 4 vCPUs (AMD EPYC).", "r²SCAN+rVV10 single point, 21 runs (spin-polarised): from 22 s (14 atoms, 36 k-points, light settings) to 25 min (28 atoms, 24 k-points, light settings) on 16 vCPUs (Intel Xeon), summing to 82 min.", "r²SCAN+rVV10 relaxation, 2 runs (14 atoms, spin-polarised): 3.5 min (98 k-points, 2 steps) and 4.8 min (36 k-points, 13 steps) on 16 vCPUs.", "r²SCAN+rVV10 single point with band energies, 4 runs (14 atoms, spin-polarised): from 71 s (60 k-points, bands at 19 k-points) to 17 min (192 k-points, bands at 173 k-points) on 16 vCPUs (Intel Xeon), summing to 43 min.", "r²SCAN+rVV10+SOC single point with band energies, 2 runs (14 atoms, 60 k-points): 10 min (bands at 19 k-points) and 21 min (with a search for the band edges over many further k-points) on 32 vCPUs (Intel Xeon).", "Together these used 52 vCPU-hours."]}}